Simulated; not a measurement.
{"formula": "Cs3PuSb2Te6", "space_group": "C2/m", "property": "relaxed structure and formation energy", "method": {"name": "r²SCAN+rVV10", "program": "dft", "known_error": "On compounds of Pa to Cm in our tests, with or without rVV10, it missed over 50 measured formation enthalpies by 0.07 to 0.08 eV per atom and 147 volumes by 2.2% on average."}, "notes": ["A learned potential took the relaxation's first steps, and DFT finished it. No distortion of lower symmetry was looked for, except any that an order of spins or orbitals brings, so the crystal may be unstable against one.", "The values with spin–orbit coupling rest on a further run, with no atom moved and the spins started along c. All the others leave it out. With Pa to Cm we haven't tested the coupling's effect on the formation energy against measurement, and it can differ much between functionals and between programs.", "The hull is built from a list of measured and predicted phases of these elements, in the same method. Most of those were relaxed by a learned potential and then loosely by DFT, which in a few left the potential's cell as it was.", "In our tests the cohesive energies of Th to Cm missed by up to 1 eV per atom.", "The density takes Pu's mass number as 244.", "A label such as Cs1 counts that element's sites, in the structure's order.", "The formation energy is relative to bcc Cs, distorted δ-Pu (not its usual form, antiferromagnetic in r²SCAN+rVV10, unlike the real metal), rhombohedral Sb and trigonal Te.", "Our list of phases has no other structure of this formula, so none was compared.", "A partly filled 5f shell has several states in r²SCAN, and a calculation can end in one that is up to 0.1 eV per atom above the lowest, with another gap and another ranking of the magnetic orders.", "The moments on plutonium are the spins alone, without the orbital moment, which opposes the spin and is usually as large or larger. The real moments on plutonium, and their order, may be quite different, or they may vanish. With five 5f electrons plutonium's real moment is about 1 μB at most, and with six it is zero, so a larger spin here doesn't mean a larger real moment.", "Plutonium has no stable isotope, so this crystal is radioactive.", "Its gap is called direct or indirect in the zone of the magnetic cell, which is twice as large as the crystal's primitive cell and folds its bands.", "With moments on an open 5f shell, the gap in r²SCAN+rVV10 was typically one to two thirds of HSE06's in our tests, both without spin–orbit coupling, which may narrow them.", "r²SCAN+rVV10 can choose the wrong magnetic order, or give one to a crystal that really has none."], "structure": {"cell": {"a": 7.889, "b": 13.661, "c": 9.211, "beta": 106.51}, "sites": [["Cs", "2a", 0, 0, 0], ["Cs", "4g", 0, 0.3357, 0], ["Pu", "2d", 0, 0.5, 0.5], ["Sb", "4h", 0, 0.1667, 0.5], ["Te", "4i", 0.2235, 0, 0.689], ["Te", "8j", 0.2335, 0.3302, 0.6912]], "relaxed_in": "r²SCAN+rVV10", "before_relaxation": {"source": "a calculated one from the Alexandria database", "space_group": "C2/m", "cell": {"a": 8.028, "b": 13.91, "c": 9.245, "beta": 106.84}, "sites": [["Cs", "2a", 0, 0, 0], ["Cs", "4g", 0, 0.3338, 0], ["Pu", "2d", 0, 0.5, 0.5], ["Sb", "4h", 0, 0.1665, 0.5], ["Te", "4i", 0.2247, 0, 0.6869], ["Te", "8j", 0.2311, 0.3312, 0.6869]]}}, "values": {"formation_energy_eV_per_atom": -0.899, "energy_above_hull_meV_per_atom": 19, "cohesive_energy_eV_per_atom": 3.12, "band_gap_eV": 0.95, "gap_is_direct": false, "least_direct_gap_eV": 0.96, "density_g_per_cm3": 5.76, "volume_Å3_per_atom": 39.66, "magnetic_order": "antiferromagnetic", "kind_of_order_is_decided_in_this_method": true, "net_moment_μB_per_formula_unit": 0.0, "formation_energy_with_spin_orbit_eV_per_atom": -0.883, "band_gap_with_spin_orbit_eV": 0.85, "dimensions_of_bonding": 3, "is_polar": false, "nearest_neighbours_Å": {"Sb–Te": 3.1, "Pu–Te": 3.15, "Cs–Te": 3.77}, "neighbours": {"Cs1": "6 Te (2 at 3.77 and 4 at 3.81 Å)", "Cs2": "6 Te (2 at 3.77 and 4 at 3.80 Å)", "Pu": "6 Te (2 at 3.15 and 4 at 3.17 Å) [PuTe₆ octahedron, angles 86 to 94°]", "Sb": "6 Te at 3.10 Å [SbTe₆ octahedron, angles 85 to 93°]", "Te1": "2 Sb at 3.10 Å, 1 Pu at 3.15 Å and 3 Cs (1 at 3.77 and 2 at 3.80 Å)", "Te2": "2 Sb at 3.10 Å, 1 Pu at 3.17 Å and 3 Cs (1 at 3.77, 1 at 3.80 and 1 at 3.81 Å)"}, "lowest_mixture_of_other_formulas": [{"formula": "CsSbTe2", "space_group": "P2_1/c", "share_of_atoms": 0.667, "formation_energy_eV_per_atom": -0.643, "structure_is_by_analogy": true}, {"formula": "CsPuTe2", "space_group": "P6_3/mmc", "share_of_atoms": 0.333, "formation_energy_eV_per_atom": -1.468, "structure_is_from": "Alexandria"}], "energy_above_that_mixture_meV_per_atom": 19}, "notes_on_the_results": {"notes": ["Through its 6 Te, Pu shares edges with 6 Sb. Through its 6 Te, Sb shares edges with 3 Pu and 3 Sb. That count leaves out Cs."]}, "run_times": {"relaxation_and_ground_state": ["The learned potential PET-OMat, first guess at the structure, which DFT may not use (12 atoms): 11 s on 4 vCPUs (AMD EPYC).", "r²SCAN+rVV10 single point, 2 runs (12 atoms, spin-polarised): 93 s (24 k-points, light settings) and 3.9 min (3×3×3 k-mesh) on 4 vCPUs (Intel Xeon).", "r²SCAN+rVV10 single point, 11 runs (spin-polarised): from 59 s (12 atoms, 30 k-points, light settings) to 21 min (24 atoms, 18 k-points, light settings) on 16 vCPUs (Intel Xeon), summing to 40 min.", "r²SCAN+rVV10 relaxation, 5 runs (spin-polarised): from 6.5 min (12 atoms, 45 k-points, 10 steps) to 12 min (24 atoms, 72 k-points, 4 steps) on 16 vCPUs (Intel Xeon), summing to 43 min.", "r²SCAN+rVV10 relaxation (24 atoms, 72 k-points, spin-polarised, 6 steps): 51 min on 32 vCPUs (Intel Xeon).", "r²SCAN+rVV10 relaxation, with its SCF unconverged (24 atoms, 72 k-points, spin-polarised): 17 min on 16 vCPUs (Intel Xeon).", "r²SCAN+rVV10 single point, with its SCF unconverged (24 atoms, 18 k-points, spin-polarised, light settings): 11 min on 16 vCPUs (Intel Xeon).", "r²SCAN+rVV10 single point with band energies, 2 runs (24 atoms, 72 k-points, spin-polarised): 6.9 min (bands at 114 k-points) and 9.2 min (bands at 59 k-points) on 32 vCPUs.", "r²SCAN+rVV10 single point with band energies (24 atoms, 18 k-points, bands at 13 k-points, spin-polarised): 9.5 min on 16 vCPUs (Intel Xeon).", "r²SCAN+rVV10+SOC single point with band energies (24 atoms, 18 k-points, bands at 13 k-points): 3.4 h on 16 vCPUs (Intel Xeon).", "Together these used 123 vCPU-hours."]}}